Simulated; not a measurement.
{"material": "AlN with Sc on 33.3% of the cation sites, with the dopants in quasi-random arrangement 3, stress-free", "series": ["AlN with 16 Sc on cation sites, in a cell of 48 formula units, stress-free: the dopants' arrangement changes", "AlN with n Sc on cation sites, in a cell of 48 formula units, with the dopants in quasi-random arrangement 3, stress-free: the number n changes"], "method": "Plane-wave PAW DFT in our DFT code, with static nuclei, in a neutral periodic cell of 48 formula units, Al32Sc16N48. Structures were searched with the learned potential PET-MAD, which also proposed the steps, and relaxed on r²SCAN+rVV10's forces at the k-point (¼, ¼, ¼). Values in r²SCAN, PBEsol and LDA are each relaxed again in that functional, on its own lattice, and HSE06's are single points on the r²SCAN+rVV10 structures. Energies, gaps and charges are taken on four k-points that include Γ, after a search for lower electronic states, which also tries spin in the main method, and in the others if the gap is narrow. A gap is between the last filled and the first empty level there, a defect's included. The smooth cutoff is centred at 570 eV, or 510 eV in HSE06. The cell's size and c/a are free, and it keeps its hexagonal or cubic shape. The cations are in one fixed quasi-random arrangement. Coordinations are Hoppe's effective ones, with their weighted bond lengths. The layered structure is the wurtzite's own cell, relaxed with each column's mean buckling held at zero, so it needn't be a minimum. Rock salt and zinc blende have a quasi-random arrangement of their own. Two cells' levels are lined up by the mean electrostatic potential at their N atoms. There is no vibrational, surface or interface energy.", "known_errors": ["The checks against measurements give mean differences, for r²SCAN+rVV10 unless another method is named. Our marks were set beforehand. A value's is in brackets, and changes between compositions or stresses have to be within 50% of their size, with 80% going the right way.", "The lattice constant a, against AlScN and GaScN films: 0.8% off on 13 values (mark 1%); the changes are 31% off; 9 of 9 go the right way. This met our marks.", "The ratio c/a, against AlScN, AlBN, GaScN and ZnMgO films: 0.9% off on 20 values (mark 1.5%); the changes are 33% off; 12 of 12 go the right way. This met our marks.", "The HSE06 gap, against AlScN, AlBN, AlYN and ZnMgO films: 12% off on 13 values (mark 10%); the changes are 39% off; 7 of 8 go the right way. This missed our marks.", "The dopant's share past which rock salt is lower than wurtzite, against where it first appears in films: 33% off on 4 values (mark 25%). This missed our marks. It's 49% against 35 to 40% in AlScN, 37% against 58% in ZnMgO, and 19% against 30% in AlCrN.", "Other dopants weren't checked, nor the effects of vacancies or strain.", "VASP's r²SCAN+rVV10 differs by 1% on 7 energies (of 339 meV per formula unit on average).", "In undoped crystals, on 33 energies (of 350 meV per formula unit on average), the differences from the RPA are 3% for r²SCAN+rVV10, 5% for r²SCAN, 9% for PBEsol, 6% for LDA and 4% for HSE06.", "A doped cell's stress-free phases are searched twice, the second time harder. So a lower form may remain.", "Another quasi-random arrangement of the dopants changed 36 energies between phases by 5% on average, and 27 meV per formula unit at most."], "energy_over_the_wurtzite_phase_meV_per_formula_unit": {"layered hexagonal (held flat)": {"r²SCAN+rVV10": 73.1, "r²SCAN": 83.8, "PBEsol": 39.3, "LDA": 29.7, "HSE06": 71.7, "methods_agree_on_the_sign": "yes"}, "rock salt": {"r²SCAN+rVV10": 107.0, "r²SCAN": 152.6, "PBEsol": 31.5, "LDA": 8.7, "HSE06": 113.9, "methods_agree_on_the_sign": "yes"}, "zinc blende": {"r²SCAN+rVV10": 104.4, "r²SCAN": 103.0, "PBEsol": 100.3, "LDA": 104.7, "HSE06": 108.0, "methods_agree_on_the_sign": "yes"}}, "lowest_of_these": {"r²SCAN+rVV10": "wurtzite", "r²SCAN": "wurtzite", "PBEsol": "wurtzite", "LDA": "wurtzite", "HSE06": "wurtzite"}, "changes": {"from": "AlN with Sc on 33.3% of the cation sites, stress-free", "the wurtzite phase's own energy, in meV per formula unit": {"r²SCAN+rVV10": 4.9, "r²SCAN": 4.8, "PBEsol": 3.5, "LDA": 3.5, "HSE06": 4.5, "methods_agree_on_the_sign": "yes"}, "the layered hexagonal (held flat) phase's energy over the wurtzite phase's, in meV per formula unit": {"r²SCAN+rVV10": -2.5, "r²SCAN": -2.5, "PBEsol": -1.4, "LDA": -1.3, "HSE06": -2.4, "methods_agree_on_the_sign": "too close to tell"}, "the rock salt phase's energy over the wurtzite phase's, in meV per formula unit": {"r²SCAN+rVV10": 5.1, "r²SCAN": 5.2, "PBEsol": 5.1, "LDA": 5.4, "HSE06": 4.9, "methods_agree_on_the_sign": "yes"}, "the zinc blende phase's energy over the wurtzite phase's, in meV per formula unit": {"r²SCAN+rVV10": 0.8, "r²SCAN": 0.9, "PBEsol": 1.4, "LDA": 1.5, "HSE06": 1.1, "methods_agree_on_the_sign": "too close to tell"}, "the wurtzite phase's gap, in eV": {"r²SCAN+rVV10": 0.16, "r²SCAN": 0.14, "PBEsol": 0.2, "LDA": 0.22, "HSE06": 0.13, "methods_agree_on_the_sign": "yes"}, "the wurtzite phase's last filled and first empty levels, in eV": {"HSE06": [-0.01, 0.12]}}, "phases": {"wurtzite": {"search": "PET-MAD relaxed 51 starts, of which 51 kept this phase, and r²SCAN+rVV10 refined 2.", "r²SCAN+rVV10": {"a_A": 3.261, "c_A": 5.003, "c_over_a": 1.534, "mean_u": 0.3942, "least_and_most_buckling_of_a_column_A": [0.36, 0.62], "volume_per_cation_site_A3": 23.03, "by_element": {"Al": {"coordination": 4.0, "bond_A": 1.909, "bader_charge_e": 2.49}, "Sc": {"coordination": 4.0, "bond_A": 2.071, "bader_charge_e": 1.88}, "N": {"coordination": 3.8, "bond_A": 1.947, "bader_charge_e": -2.29}}}, "r²SCAN": {"a_A": 3.263, "c_A": 5.02}, "PBEsol": {"a_A": 3.267, "c_A": 4.982}, "LDA": {"a_A": 3.244, "c_A": 4.928}, "gap_eV": {"r²SCAN+rVV10": 3.86, "r²SCAN": 3.89, "PBEsol": 3.39, "LDA": 3.36, "HSE06": 4.71}}, "layered hexagonal (held flat)": {"r²SCAN+rVV10": {"a_A": 3.431, "c_A": 4.278, "c_over_a": 1.247, "mean_u": 0.5, "least_and_most_buckling_of_a_column_A": [0.0, 0.0], "volume_per_cation_site_A3": 21.8, "by_element": {"Al": {"coordination": 4.6, "bond_A": 1.977, "bader_charge_e": 2.51}, "Sc": {"coordination": 4.8, "bond_A": 2.106, "bader_charge_e": 1.88}, "N": {"coordination": 4.6, "bond_A": 2.013, "bader_charge_e": -2.3}}}, "r²SCAN": {"a_A": 3.435, "c_A": 4.285}, "PBEsol": {"a_A": 3.436, "c_A": 4.267}, "LDA": {"a_A": 3.409, "c_A": 4.226}, "gap_eV": {"r²SCAN+rVV10": 1.99, "r²SCAN": 2.01, "PBEsol": 1.58, "LDA": 1.52, "HSE06": 2.84}, "last_filled_and_first_empty_levels'_shifts_from_the_wurtzite_phase_eV": {"HSE06": [1.33, -0.55]}}, "rock salt": {"search": "PET-MAD relaxed 51 starts, of which 51 kept this phase, and r²SCAN+rVV10 refined 2.", "r²SCAN+rVV10": {"a_A": 4.213, "volume_per_cation_site_A3": 18.69, "by_element": {"Al": {"coordination": 5.9, "bond_A": 2.071, "bader_charge_e": 2.52}, "Sc": {"coordination": 5.9, "bond_A": 2.158, "bader_charge_e": 1.89}, "N": {"coordination": 5.8, "bond_A": 2.096, "bader_charge_e": -2.31}}}, "r²SCAN": {"a_A": 4.219}, "PBEsol": {"a_A": 4.212}, "LDA": {"a_A": 4.177}, "gap_eV": {"r²SCAN+rVV10": 1.68, "r²SCAN": 1.71, "PBEsol": 1.2, "LDA": 1.12, "HSE06": 2.48}, "last_filled_and_first_empty_levels'_shifts_from_the_wurtzite_phase_eV": {"HSE06": [1.18, -1.05]}}, "zinc blende": {"search": "PET-MAD relaxed 51 starts, of which 51 kept this phase, and r²SCAN+rVV10 refined 2.", "r²SCAN+rVV10": {"a_A": 4.531, "volume_per_cation_site_A3": 23.26, "by_element": {"Al": {"coordination": 4.0, "bond_A": 1.912, "bader_charge_e": 2.48}, "Sc": {"coordination": 4.0, "bond_A": 2.07, "bader_charge_e": 1.86}, "N": {"coordination": 3.8, "bond_A": 1.949, "bader_charge_e": -2.28}}}, "r²SCAN": {"a_A": 4.538}, "PBEsol": {"a_A": 4.533}, "LDA": {"a_A": 4.496}, "gap_eV": {"r²SCAN+rVV10": 3.31, "r²SCAN": 3.34, "PBEsol": 2.83, "LDA": 2.83, "HSE06": 4.1}, "last_filled_and_first_empty_levels'_shifts_from_the_wurtzite_phase_eV": {"HSE06": [-0.19, -0.8]}}}, "r²SCAN+rVV10_structure_of_the_wurtzite_phase": {"cell_A": [[9.782, 0.0, 0.0], [0.0, 11.296, 0.0], [0.0, 0.0, 10.005]], "fractional_positions": {"Al": "0.9997 0.0065 0.0005; 0.1640 0.2464 0.0027; 0.9990 0.1654 0.2518; 0.1657 0.4040 0.2563; 0.9967 0.0071 0.5026; 0.1654 0.2469 0.5005; 0.0006 0.1626 0.7519; 0.0053 0.4889 0.0007; 0.9993 0.4937 0.5037; 0.9882 0.6628 0.7608; 0.1663 0.9258 0.7590; 0.3334 0.0113 0.0042; 0.4951 0.2483 0.9963; 0.3333 0.1705 0.2495; 0.4969 0.2515 0.5084; 0.3318 0.1639 0.7549; 0.4964 0.4137 0.7574; 0.3247 0.4864 0.0014; 0.5071 0.9225 0.2527; 0.3333 0.4936 0.5037; 0.3400 0.6612 0.7585; 0.4962 0.9210 0.7527; 0.8390 0.2471 0.9971; 0.6710 0.0090 0.5110; 0.8380 0.2472 0.5079; 0.6672 0.1724 0.7494; 0.8372 0.4125 0.7570; 0.8364 0.7550 0.0054; 0.6678 0.6748 0.2492; 0.8297 0.9246 0.2509; 0.6706 0.6737 0.7566; 0.8401 0.9159 0.7519", "Sc": "0.1660 0.4121 0.7401; 0.1636 0.7503 0.9755; 0.9990 0.6598 0.2362; 0.1626 0.9231 0.2375; 0.1627 0.7459 0.5121; 0.4978 0.4144 0.2434; 0.3314 0.0073 0.4932; 0.4998 0.7561 0.9970; 0.3317 0.6598 0.2417; 0.5006 0.7527 0.4959; 0.6715 0.0026 0.9841; 0.6661 0.1621 0.2513; 0.8363 0.4129 0.2437; 0.6689 0.5022 0.9811; 0.6693 0.4956 0.5092; 0.8372 0.7569 0.4912", "N": "0.9837 0.0089 0.1887; 0.1646 0.2418 0.1957; 0.0007 0.1681 0.4444; 0.1654 0.4118 0.4551; 0.9998 0.9999 0.6944; 0.1664 0.2324 0.6897; 0.0007 0.1662 0.9412; 0.1645 0.4076 0.9457; 0.0154 0.4844 0.1881; 0.1664 0.7519 0.1835; 0.0009 0.6505 0.4443; 0.1509 0.9196 0.4465; 0.9866 0.5052 0.6944; 0.1645 0.7500 0.7305; 0.9835 0.6525 0.9532; 0.1682 0.9374 0.9514; 0.3478 0.0088 0.1985; 0.4915 0.2422 0.1840; 0.3334 0.1829 0.4393; 0.4921 0.4102 0.4530; 0.3326 0.0004 0.7013; 0.4962 0.2492 0.6994; 0.3296 0.1702 0.9443; 0.4850 0.4082 0.9467; 0.3168 0.4843 0.1896; 0.5070 0.7598 0.2089; 0.3301 0.6532 0.4499; 0.5155 0.9303 0.4438; 0.3457 0.5037 0.6933; 0.5005 0.7529 0.7116; 0.3372 0.6463 0.9483; 0.4848 0.9297 0.9391; 0.6672 0.9910 0.1899; 0.8425 0.2405 0.1855; 0.6664 0.1728 0.4642; 0.8445 0.4057 0.4526; 0.6693 0.0013 0.7069; 0.8373 0.2489 0.6984; 0.6674 0.1830 0.9399; 0.8487 0.4064 0.9463; 0.6678 0.5161 0.1919; 0.8251 0.7624 0.1985; 0.6695 0.6646 0.4388; 0.8318 0.9384 0.4429; 0.6671 0.4996 0.7252; 0.8343 0.7525 0.7002; 0.6796 0.6823 0.9422; 0.8546 0.9112 0.9392"}}, "run_times": ["one phase's search with PET-MAD, and its r²SCAN+rVV10 relaxations in our DFT code (96 atoms): 161 s on 4 vCPUs (AMD EPYC).", "one phase's search with PET-MAD, and its r²SCAN+rVV10 relaxations in our DFT code, 3 runs (96 atoms): 199 to 305 s each on 8 vCPUs (AMD EPYC, Intel Xeon).", "one phase's search with PET-MAD, and its r²SCAN+rVV10 relaxations in our DFT code, 2 runs (96 atoms): 73 to 77 s each on 16 vCPUs (AMD EPYC).", "one route's r²SCAN+rVV10 relaxations and elastic bands in our DFT code, with starts and steps from PET-MAD (96 atoms): 354 s on 16 vCPUs (AMD EPYC).", "r²SCAN+rVV10 single points in our DFT code, with a search for lower electronic states and Bader charges (96 atoms): 957 s on 8 vCPUs (Intel Xeon).", "the phases, bands and saddle relaxed again in r²SCAN, in our DFT code, with steps from PET-MAD (96 atoms): 848 s on 8 vCPUs (Intel Xeon).", "r²SCAN single points in our DFT code, with a search for lower electronic states (96 atoms): 704 s on 8 vCPUs (Intel Xeon).", "the phases, bands and saddle relaxed again in PBEsol, in our DFT code, with steps from PET-MAD (96 atoms): 497 s on 8 vCPUs (Intel Xeon).", "PBEsol single points in our DFT code, with a search for lower electronic states (96 atoms): 106 s on 8 vCPUs (Intel Xeon).", "the phases, bands and saddle relaxed again in LDA, in our DFT code, with steps from PET-MAD (96 atoms): 892 s on 8 vCPUs (Intel Xeon).", "LDA single points in our DFT code, with a search for lower electronic states (96 atoms): 101 s on 8 vCPUs (Intel Xeon).", "HSE06 single points in our DFT code, with a search for lower electronic states (96 atoms): 1,763 s on 16 vCPUs (Intel Xeon)."]}